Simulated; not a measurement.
{"formula": "Sc2Fe3Si5", "space_group": "P4/mnc", "property": "vacancy", "of": {"defect": "Sc vacancy", "charge": 0}, "method": {"name": "r²SCAN supercell, relaxed in a fixed cell", "program": "dft", "known_error": "In 25 pure metals the vacancy's energy was 0.3 eV from the measured one on average and up to 1.1 eV off; no alloy or metallic compound was checked, and of magnetic compounds only two oxides, whose O vacancies were 0.3 and 0.9 eV too high."}, "notes": ["It is in an antiferromagnetic supercell of 80 atoms that repeats every 10.5 Å.", "In the compound the chemical potential of Sc is at most its element's, and wherever it is lower, the vacancy costs less by as much."], "caution": "The crystal's structure or ground state is in some doubt; see the notes after the results.", "values": {"formation_energy_with_its_atom_put_in_its_element_eV": 3.4, "the_same_with_no_atom_moved_eV": 3.92, "element_as": "hcp Sc (space group P6_3/mmc, ferromagnetic in r²SCAN, unlike the real metal; the moments lower that metal by about 40 meV per Sc atom)", "change_of_net_moment_muB": 1.8}, "structure": {"cell": {"a": 10.092, "c": 5.244}, "sites": [["Sc", "8h", 0.069, 0.2367, 0], ["Fe", "4d", 0, 0.5, 0.25], ["Fe", "8h", 0.3564, 0.623, 0], ["Si", "4e", 0, 0, 0.2492], ["Si", "8g", 0.1775, 0.6775, 0.25], ["Si", "8h", 0.1812, 0.4732, 0]], "relaxed_in": "r²SCAN", "starting_structure": "a calculated one from the Materials Project"}, "ground_state": {"method": "r²SCAN", "program": "dft", "energy_above_hull_meV_per_atom": 0, "magnetic_order": "antiferromagnetic", "kind_of_order_is_decided_in_this_method": false}, "notes_on_the_results": {"notes": ["Relaxing moves the nearest atoms: 9 Si by between 0.22 Å inwards and 0.07 Å outwards; 4 Fe by 0.05 Å outwards on average.", "A learned potential (PET-OMat) gave DFT its first guess, and found no other low minimum by pushing the atoms around this vacancy.", "The remaining notes are on the crystal's structure and ground state.", "The magnetic order is undecided, since the lowest states are too close to rank with confidence. DFT often gives a metal weak moments that the real one lacks, so this one's may not be real."]}, "run_times": {"this_property": ["The learned potential PET-OMat, relaxations of a supercell with a vacancy (79 atoms, 1 defect position): 24 s on 16 vCPUs (AMD EPYC).", "r²SCAN relaxation in a fixed cell, 2 runs (3×3×3 k-mesh, spin-polarised, 5 steps): 5.5 min (80 atoms) and 6.7 min (79 atoms) on 16 vCPUs (Intel Xeon).", "r²SCAN single point, 4 runs (spin-polarised): from 36 s (40 atoms, 54 k-points) to 20 min (79 atoms, 160 k-points) on 16 vCPUs, summing to 24 min.", "Together these used 9.8 vCPU-hours.", "Its runs, timed or not, include those on the perfect crystal, but not any shared ones behind its element's energy."]}}